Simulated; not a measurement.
{"formula": "Hg3CdS4", "space_group": "I-42m", "property": "infrared spectrum", "method": {"name": "r²SCAN+rVV10, from the harmonic vibrations at Γ and the Born charges, with the response to a field in r²SCAN", "program": "dft", "known_error": "In our tests of r²SCAN on 200 measured infrared and Raman lines of 41 crystals, half of the frequencies were within 1.6% and nine in ten within 7%, soft ones worst, but no intensity was compared with a measurement."}, "notes": ["By symmetry, the optical modes are 2A1 + 2B1, seen in Raman spectra alone; 4B2 + 6E, seen in both Raman and infrared spectra; and A2, seen in neither.", "The lines are at their harmonic, transverse frequencies. Stability away from Γ wasn't calculated. Only some are described one by one, mostly the strongest. Intensities are areas, averaged over directions and for a mole of the formula as it's written. A relative one has the largest as 100. Brackets give the direction of the field that is absorbed. Only the main shares of the kinetic energy are given. A line with no motion named may still stretch bonds.", "The remaining notes are on the crystal's structure and ground state.", "The ground state's two gaps alone don't show whether spin–orbit coupling has inverted the bands."], "caution": "Some of these results are doubtful; see the notes after them.", "structure": {"cell": {"a": 5.885, "c": 11.762}, "sites": [["Hg", "2a", 0, 0, 0], ["Hg", "4d", 0, 0.5, 0.25], ["Cd", "2b", 0, 0, 0.5], ["S", "8i", 0.2484, 0.2484, 0.3758]], "relaxed_in": "r²SCAN+rVV10", "starting_structure": "a calculated one from the Alexandria database"}, "values": {"infrared_active_lines": 10, "strongest_line_cm-1": null}, "ground_state": {"method": "r²SCAN+rVV10", "program": "dft", "energy_above_hull_meV_per_atom": 35, "magnetic_order": "none"}, "notes_on_the_results": {"notes": ["In r²SCAN+rVV10 the least direct gap is only 0.20 eV, which is too small for us to rely on the response to a field. The response to a field didn't converge with the k-points. The DFT code puts the error of ε∞ at 4.3. So the spectrum's numbers are only as calculated, and none but the number of lines counts as a value.", "Of the other modes, the infrared spectrum allows those at 36, 42, 104, 111, 261 and 274 cm⁻¹, and forbids those at 23, 267, 271, 277 and 282 cm⁻¹.", "The Born charges, as means over directions and each element's atoms, are 2.84 for Hg, 2.33 for Cd and −2.72 for S.", "The lowest frequency is too near zero to tell whether the crystal would distort, since for such a vibration a real one under 20 cm⁻¹ can't be told from an imaginary one.", "Spin–orbit coupling may invert the bands, and these values, which leave it out, could then be far off.", "The remaining notes are on the crystal's structure and ground state.", "In r²SCAN+rVV10, a gap as narrow as this crystal's is often half the real one, or less."]}, "run_times": {"this_property": ["r²SCAN+rVV10 finite-difference Γ-point phonons with their ground state (8 atoms, 200 k-points): 2.2 min on 16 vCPUs (AMD EPYC).", "r²SCAN DFPT permittivity and Born charges with their ground state, 2 runs (8 atoms): 28 min (200 k-points, 6,240-point k-mesh for the field's response in a reduced basis) and 44 min (800 k-points, 13,600-point k-mesh for the field's response in a reduced basis) on 32 vCPUs.", "Together these used 39 vCPU-hours."]}}